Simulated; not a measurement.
{"formula": "Hf2ZrAuN", "space_group": "P4/mmm", "property": "relaxed structure and formation energy", "method": {"name": "r²SCAN", "program": "our DFT code", "known_error": "On compounds other than oxides and halides in our tests, it missed measured formation enthalpies by 0.06 eV per atom and volumes by 1.6% on average. Its competing phases and elements may have used any of our builds. Put on one zero, their energies agreed within 0.13 meV per atom in nine of ten, but about one magnetic run in fifty ended in another state."}, "notes": ["A learned potential took the relaxation's first steps, and DFT finished it. No distortion of lower symmetry was looked for, except any that an order of spins or orbitals brings, so the crystal may be unstable against one.", "The values with spin–orbit coupling rest on a further run, with no atom moved. All the others leave it out. In our tests on six compounds, our DFT code and VASP differed by 0.01 eV per atom on average in the coupling's effect on the formation energy.", "The hull is built from a list of measured and predicted phases of these elements, in the same method. Most of those were relaxed by a learned potential and then loosely by DFT, which in a few left the potential's cell as it was.", "In our tests the cohesive energies of 22 transition metals missed by 0.4 eV per atom on average, and a compound carries its elements' errors in proportion.", "The states at the Fermi level are averaged over about 0.1 eV.", "The formation energy is relative to hcp Hf, ω-Zr (lower in r²SCAN than its usual form), fcc Au and N₂ molecules.", "Our list of phases has no other structure of this formula, so none was compared."], "values": {"formation_energy_eV_per_atom": -1.028, "energy_above_hull_meV_per_atom": 103, "cohesive_energy_eV_per_atom": 6.35, "band_gap_eV": 0.0, "states_at_fermi_level_per_eV_per_atom": 0.5, "unenhanced_sommerfeld_coefficient_mJ_per_K2_per_mol_of_atoms": 1.18, "density_g_per_cm3": 12.8, "volume_Å3_per_atom": 17.11, "magnetic_order": "none", "formation_energy_with_spin_orbit_eV_per_atom": -1.046, "band_gap_with_spin_orbit_eV": 0.0, "states_at_fermi_level_with_spin_orbit_per_eV_per_atom": 0.53, "dimensions_of_bonding": 3, "is_polar": false, "nearest_neighbours_Å": {"Hf–N": 2.19, "Zr–N": 2.22, "Zr–Au": 3.1}, "neighbours": {"Hf": "2 N at 2.19 Å (180° apart), 4 Hf at 3.10 Å, 4 Zr at 3.12 Å and 4 Au at 3.12 Å", "Zr": "2 N at 2.22 Å (180° apart), 4 Au at 3.10 Å and 8 Hf at 3.12 Å", "Au": "4 Zr at 3.10 Å and 8 Hf at 3.12 Å [cuboctahedron]", "N": "4 Hf at 2.19 Å and 2 Zr at 2.22 Å [NHf₄Zr₂ octahedron]"}, "lowest_mixture_of_other_formulas": [{"formula": "Hf3AuN", "space_group": "Cmcm", "share_of_atoms": 0.667, "formation_energy_eV_per_atom": -1.121, "structure_is_from": "OQMD"}, {"formula": "Zr3AuN", "space_group": "Cmcm", "share_of_atoms": 0.333, "formation_energy_eV_per_atom": -1.151, "structure_is_from": "Alexandria"}], "energy_above_that_mixture_meV_per_atom": 103}, "structure": {"cell": {"a": 4.388, "c": 4.442}, "sites": [["Hf", "2e", 0, 0.5, 0.5], ["Zr", "1a", 0, 0, 0], ["Au", "1c", 0.5, 0.5, 0], ["N", "1b", 0, 0, 0.5]], "relaxed_in": "r²SCAN", "before_relaxation": {"source": "a calculated one from the Alexandria database", "space_group": "P4/mmm", "cell": {"a": 4.409, "c": 4.476}, "sites": [["Hf", "2e", 0, 0.5, 0.5], ["Zr", "1a", 0, 0, 0], ["Au", "1c", 0.5, 0.5, 0], ["N", "1b", 0, 0, 0.5]]}}, "notes_on_the_results": {"notes": ["No lower state came from starting with parallel spins."]}, "run_times": {"relaxation_and_ground_state": ["The learned potential PET-MAD, first guess at the structure, which DFT may not use (5 atoms): 10 s on 4 vCPUs (AMD EPYC).", "Our DFT code, r²SCAN single point, 5 runs (5 atoms): from 5 s (360 k-points, light settings) to 10 s (1,008 k-points) on 4 vCPUs (AMD EPYC), summing to 41 s.", "Our DFT code, r²SCAN relaxation (5 atoms, 432 k-points, 5 steps): 10 s on 4 vCPUs (AMD EPYC).", "Our DFT code, r²SCAN single point with band energies (5 atoms, 500 k-points, bands at 249 k-points): 13 s on 4 vCPUs (AMD EPYC).", "Our DFT code, r²SCAN single point with density of states (5 atoms, 250 k-points, 2,000-point k-mesh for the density of states): 12 s on 4 vCPUs (AMD EPYC).", "Our DFT code, r²SCAN+SOC single point with density of states (5 atoms, 250 k-points, 2,000-point k-mesh for the density of states): 16 s on 16 vCPUs (AMD EPYC).", "Together these used 10 vCPU-minutes."]}}